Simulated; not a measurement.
{"material": "amorphous SiO₂/largely crystalline HfO₂ with an oxide layer of Ta", "family": "dipole layers between amorphous silica and largely crystalline hafnia", "design": {"dopant": "Ta", "codopant": null, "share": 50}, "added_cations_1e14_per_cm2": {"Ta": 7.26}, "method": "Learned potentials made this structure. NEP89 quenched the two films, and PET-MAD relaxed them, and then, with every mass set to 25 u, melted the middle of the stack at 5000 K, held it at 3200 K for 4.5 ps, cooled it to 1400 K in 9 ps and then to 100 K, and relaxed it. r²SCAN at 500 eV (PAW, Γ point, dipole correction) then relaxed it for up to 12 steps, towards 0.12 eV/Å. Atoms tagged 0 stayed where the potentials put them, and those tagged 2 moved as one body. The undoped stacks' and crystalline oxides' values were calculated beforehand in the DFT code, with the same PAW files. A threshold shift is the vacuum step of a blank, which is the same stack with a layer of HfO₂, less this stack's.", "check_against_measurements": "This method missed its check: for six elements, differences between mean shifts were 0.32 V off, where 0.25 was allowed and predicting no change gives 0.44. That supports a large change's direction, and not its size. The other quantities are unchecked.", "limits": "There is no silicon channel, gate metal or fixed charge, and the layer was put at the interface by hand. The potentials have no explicit long-range electrostatics. PET-MAD's energies favour large dipoles more than r²SCAN's do, so it probably exaggerates differences between layers. The slab's free faces can set its gap. The melt's height is fixed by an assumed volume for each oxide, which the added thickness mostly repeats.", "note": "This is one small glass. Its step scatters from glass to glass by 0.6 to 1.2 V, depending on the layer, so only the mean of many is a prediction. A state's shares are as the DFT code divides it among the atoms, and another division would give other shares.", "zero_of_the_shifts": "The blank only adds HfO₂ to HfO₂, which should shift nothing, yet its vacuum step lies 0.26 ± 0.05 V from that of the stack with no layer, for an unknown cause. So the zero of these shifts is unsure by about that much, and those from the blank were mostly more negative than the measured ones. This layer's mean shift is negative from the blank and positive from the stack with no layer, so the calculation doesn't show which way it moves a threshold.", "threshold_shift_of_all_cells_V": {"mean": -0.119, "standard_error": 0.067, "cells": 127, "mean_from_the_stack_with_no_layer": 0.142}, "r2SCAN": {"vacuum_step_hafnia_less_silica_eV": -1.068, "slab_gap_eV": 3.88, "highest_filled_state_shares": {"O": 0.95, "Si": 0.0, "Hf": 0.05, "Ta": 0.0}, "lowest_empty_state_shares": {"O": 0.37, "Si": 0.01, "Hf": 0.07, "Ta": 0.55}, "threshold_shift_V": 0.061, "largest_force_left_eV_per_angstrom": 0.088, "dopants": {"Ta": {"effective_coordination_number": 4.78, "oxygen_bond_angstrom": 1.918, "share_of_its_oxygens_on_Si": 0.21, "share_of_its_oxygens_on_Hf": 0.61}}, "Si_O_Si_bridges": 44, "oxygens_on_one_Si": 8, "O_O_bonds": 0}, "structure_from_the_learned_potentials": {"cell_angstrom": [10.5, 10.5, 30.0], "elements": "O Si O Si O O O O O O Si O Si O O O O Si O Si O O O Si O O Si O O O O Si Si Si O O Si O Si O O O O O O O Si Si Si O Si O Si Si O Si O O O O Si O Si Si O O O O O O Si O O Hf O O Hf Hf Hf Hf O Hf O O Hf O Hf Hf Hf Hf O Hf O O O Hf O O Hf Hf O O O O O O O O O O O Hf Hf O O O O O Hf O Hf Hf O Hf Hf O O O Hf O O O O O O O Hf O O O O O O O O O O O O O O O O Ta O Ta Ta Ta O O Ta O Ta O O O O O Ta Ta O O", "tags": "0111001110100100101001000110011000001110001100011101000001111011111110112112122221121222211112211221122221221212112122212112111222211211111212111111111111111111111111111111", "positions_angstrom": [[3.092, 1.121, 7.733], [10.24, 8.63, 11.839], [5.434, 6.138, 9.798], [5.199, 9.284, 12.2], [2.183, 6.984, 5.942], [3.866, 6.94, 7.983], [1.544, 2.232, 9.692], [10.11, 7.878, 10.409], [2.546, 1.06, 11.819], [9.058, 6.115, 8.651], [2.395, 10.036, 11.247], [5.565, 9.463, 7.575], [1.804, 0.98, 8.699], [0.445, 5.481, 10.507], [3.583, 2.873, 5.919], [0.832, 9.074, 6.581], [8.922, 1.359, 10.027], [8.568, 6.41, 7.141], [2.044, 10.175, 9.659], [7.041, 9.083, 8.137], [3.903, 4.361, 8.216], [9.936, 7.818, 13.228], [1.005, 6.893, 8.254], [4.42, 4.039, 6.702], [9.868, 6.897, 6.252], [5.824, 7.843, 11.881], [6.407, 1.487, 11.71], [9.535, 0.22, 5.573], [8.294, 2.97, 8.202], [0.078, 1.755, 11.941], [3.724, 9.226, 11.576], [8.001, 0.454, 6.105], [0.483, 0.132, 6.307], [3.167, 1.306, 6.128], [6.786, 10.088, 5.367], [8.024, 4.979, 6.518], [1.826, 5.233, 11.346], [7.748, 6.357, 11.168], [8.074, 4.929, 11.867], [7.524, 7.674, 7.383], [7.779, 2.079, 5.927], [0.487, 0.898, 7.754], [6.937, 8.494, 9.657], [9.384, 4.731, 12.794], [7.997, 10.326, 7.634], [5.934, 3.531, 6.909], [3.774, 6.914, 6.338], [7.984, 2.65, 9.736], [1.507, 2.209, 11.317], [1.238, 9.205, 11.982], [7.532, 3.424, 6.85], [2.189, 6.071, 12.661], [3.947, 5.738, 9.089], [5.308, 9.598, 5.978], [4.627, 8.132, 5.627], [0.841, 7.464, 6.73], [4.285, 0.281, 5.56], [6.478, 2.233, 10.26], [5.968, 10.482, 11.435], [9.244, 9.903, 11.809], [9.213, 0.986, 11.569], [4.343, 5.45, 5.874], [10.405, 6.591, 9.452], [6.466, 7.171, 10.545], [8.335, 3.924, 10.639], [0.962, 4.593, 14.373], [1.912, 3.676, 11.792], [2.928, 5.661, 10.267], [7.905, 1.532, 12.393], [1.712, 0.873, 5.496], [9.933, 4.136, 14.203], [6.801, 4.6, 12.852], [3.594, 3.185, 22.626], [6.4, 5.043, 19.131], [2.595, 1.556, 21.015], [8.794, 8.431, 24.58], [1.205, 8.185, 19.094], [10.091, 3.18, 24.209], [2.18, 8.432, 23.108], [4.843, 3.18, 24.21], [6.315, 10.18, 22.818], [9.315, 0.966, 15.449], [7.951, 6.455, 18.7], [8.843, 6.68, 22.623], [6.443, 10.159, 20.437], [8.794, 1.433, 24.58], [10.091, 6.68, 24.208], [10.092, 10.179, 24.209], [7.428, 1.43, 23.105], [3.666, 3.254, 20.468], [4.926, 5.003, 20.568], [6.676, 2.657, 17.052], [1.041, 8.469, 17.008], [8.843, 10.179, 22.623], [3.545, 8.433, 24.584], [1.086, 4.947, 19.284], [4.85, 0.789, 19.889], [3.545, 4.937, 24.585], [2.179, 4.934, 23.109], [3.9, 6.862, 20.432], [5.7, 0.889, 16.64], [0.735, 4.931, 24.631], [3.545, 1.434, 24.583], [8.795, 4.932, 24.581], [1.066, 6.682, 22.82], [7.148, 2.816, 15.05], [8.845, 3.181, 22.622], [5.988, 8.43, 24.629], [8.402, 1.538, 17.165], [6.316, 3.18, 22.82], [2.706, 1.561, 16.657], [4.842, 10.18, 24.21], [2.168, 10.175, 17.112], [7.546, 8.425, 20.999], [5.987, 1.43, 24.631], [7.715, 10.255, 15.105], [1.066, 3.181, 22.821], [1.066, 10.182, 22.82], [7.429, 4.93, 23.105], [7.343, 1.387, 21.067], [2.178, 1.432, 23.109], [8.754, 6.937, 20.486], [9.762, 8.903, 19.229], [7.428, 8.431, 23.105], [3.276, 10.208, 20.416], [9.094, 7.497, 16.089], [3.864, 6.589, 15.84], [3.594, 10.182, 22.625], [4.842, 6.68, 24.209], [6.315, 6.68, 22.818], [3.594, 6.683, 22.625], [7.684, 5.087, 20.872], [0.134, 9.995, 14.763], [0.737, 8.431, 24.633], [4.912, 3.287, 15.881], [2.42, 3.401, 18.824], [8.653, 2.966, 20.521], [2.415, 4.822, 20.968], [10.252, 4.018, 20.281], [0.737, 1.43, 24.633], [4.86, 8.701, 20.624], [5.987, 4.929, 24.631], [3.866, 9.417, 16.106], [2.298, 8.341, 20.919], [3.348, 8.859, 18.427], [0.176, 6.688, 20.063], [1.626, 10.302, 19.089], [7.003, 4.83, 17.043], [5.401, 2.19, 12.799], [2.502, 4.524, 16.282], [7.446, 3.269, 18.963], [5.124, 6.692, 18.629], [6.13, 8.304, 16.561], [5.734, 3.574, 14.023], [9.731, 1.389, 19.832], [4.397, 7.745, 17.132], [9.325, 0.16, 18.573], [0.049, 8.178, 15.033], [4.946, 3.404, 18.446], [10.283, 5.264, 17.688], [5.921, 9.916, 15.554], [9.026, 4.89, 15.317], [8.712, 5.814, 16.918], [1.642, 7.286, 14.824], [0.052, 0.422, 17.058], [4.152, 4.678, 13.908], [5.268, 9.634, 13.781], [2.481, 6.511, 18.924], [2.56, 5.6, 14.528], [3.428, 3.197, 17.102], [7.492, 10.218, 18.781], [9.884, 2.553, 14.48]]}, "structure_after_r2SCAN": {"cell_angstrom": [10.5, 10.5, 30.0], "elements": "O Si O Si O O O O O O Si O Si O O O O Si O Si O O O Si O O Si O O O O Si Si Si O O Si O Si O O O O O O O Si Si Si O Si O Si Si O Si O O O O Si O Si Si O O O O O O Si O O Hf O O Hf Hf Hf Hf O Hf O O Hf O Hf Hf Hf Hf O Hf O O O Hf O O Hf Hf O O O O O O O O O O O Hf Hf O O O O O Hf O Hf Hf O Hf Hf O O O Hf O O O O O O O Hf O O O O O O O O O O O O O O O O Ta O Ta Ta Ta O O Ta O Ta O O O O O Ta Ta O O", "tags": "0111001110100100101001000110011000001110001100011101000001111011111110112112122221121222211112211221122221221212112122212112111222211211111212111111111111111111111111111111", "positions_angstrom": [[3.092, 1.121, 7.733], [10.132, 8.644, 11.805], [5.407, 6.175, 9.809], [5.056, 9.322, 12.177], [2.183, 6.984, 5.942], [3.866, 6.94, 7.983], [1.539, 2.226, 9.705], [10.099, 7.861, 10.389], [2.468, 1.04, 11.834], [9.058, 6.115, 8.651], [2.292, 10.024, 11.242], [5.565, 9.463, 7.575], [1.804, 0.98, 8.699], [0.42, 5.422, 10.433], [3.583, 2.873, 5.919], [0.832, 9.074, 6.581], [8.859, 1.412, 10.022], [8.568, 6.41, 7.141], [1.979, 10.166, 9.648], [7.041, 9.083, 8.137], [3.903, 4.361, 8.216], [9.728, 7.876, 13.181], [1.005, 6.893, 8.254], [4.42, 4.039, 6.702], [9.868, 6.897, 6.252], [5.762, 7.91, 11.885], [6.3, 1.534, 11.694], [9.535, 0.22, 5.573], [8.294, 2.97, 8.202], [0.002, 1.752, 11.936], [3.612, 9.176, 11.498], [8.001, 0.454, 6.105], [0.483, 0.132, 6.307], [3.167, 1.306, 6.128], [6.786, 10.088, 5.367], [8.024, 4.979, 6.518], [1.771, 5.217, 11.31], [7.7, 6.449, 11.137], [7.939, 5.006, 11.819], [7.524, 7.674, 7.383], [7.779, 2.079, 5.927], [0.487, 0.898, 7.754], [6.903, 8.543, 9.659], [9.242, 4.835, 12.739], [7.997, 10.326, 7.634], [5.934, 3.531, 6.909], [3.774, 6.914, 6.338], [7.914, 2.687, 9.727], [1.446, 2.205, 11.331], [1.117, 9.243, 11.998], [7.532, 3.424, 6.85], [2.003, 6.174, 12.572], [3.947, 5.738, 9.089], [5.308, 9.598, 5.978], [4.627, 8.132, 5.627], [0.841, 7.464, 6.73], [4.285, 0.281, 5.56], [6.408, 2.248, 10.227], [5.817, 10.539, 11.436], [9.133, 9.912, 11.692], [9.129, 1.001, 11.549], [4.343, 5.45, 5.874], [10.399, 6.582, 9.438], [6.406, 7.243, 10.549], [8.205, 3.988, 10.605], [0.75, 4.782, 14.358], [1.839, 3.676, 11.825], [2.937, 5.59, 10.276], [7.808, 1.536, 12.382], [1.712, 0.873, 5.496], [9.732, 4.302, 14.185], [6.626, 4.696, 12.75], [3.159, 3.466, 22.53], [6.016, 5.298, 19.03], [2.172, 1.829, 20.917], [8.359, 8.712, 24.484], [0.81, 8.423, 19.012], [9.656, 3.461, 24.112], [1.745, 8.714, 23.012], [4.408, 3.462, 24.114], [5.88, 10.462, 22.722], [8.966, 1.156, 15.347], [7.593, 6.678, 18.59], [8.408, 6.961, 22.526], [6.044, 10.436, 20.345], [8.359, 1.714, 24.484], [9.656, 6.961, 24.112], [9.657, 10.461, 24.113], [6.993, 1.712, 23.009], [3.264, 3.515, 20.392], [4.53, 5.248, 20.47], [6.354, 2.878, 16.969], [0.679, 8.672, 16.907], [8.408, 10.46, 22.527], [3.11, 8.714, 24.488], [0.708, 5.184, 19.19], [4.435, 1.055, 19.798], [3.11, 5.218, 24.488], [1.744, 5.215, 23.013], [3.504, 7.118, 20.362], [5.381, 1.101, 16.589], [0.3, 5.212, 24.534], [3.11, 1.715, 24.487], [8.359, 5.213, 24.485], [0.631, 6.964, 22.723], [6.895, 3.01, 14.982], [8.41, 3.462, 22.526], [5.553, 8.711, 24.532], [8.082, 1.763, 17.067], [5.881, 3.461, 22.724], [2.337, 1.793, 16.589], [4.407, 10.461, 24.113], [1.784, 10.42, 17.016], [7.13, 8.692, 20.893], [5.552, 1.711, 24.535], [7.371, 10.438, 15.048], [0.63, 3.462, 22.725], [0.631, 10.464, 22.724], [6.994, 5.212, 23.009], [6.918, 1.677, 20.969], [1.743, 1.713, 23.013], [8.354, 7.214, 20.376], [9.364, 9.141, 19.163], [6.993, 8.712, 23.009], [2.858, 10.481, 20.325], [8.747, 7.685, 15.967], [3.616, 6.837, 15.748], [3.159, 10.463, 22.529], [4.407, 6.961, 24.112], [5.88, 6.961, 22.722], [3.159, 6.965, 22.528], [7.276, 5.354, 20.774], [-0.227, 10.154, 14.656], [0.301, 8.712, 24.536], [4.599, 3.409, 15.757], [2.079, 3.672, 18.724], [8.268, 3.232, 20.43], [2.012, 5.097, 20.88], [9.88, 4.261, 20.198], [0.301, 1.711, 24.536], [4.44, 8.973, 20.546], [5.552, 5.211, 24.534], [3.517, 9.656, 16.038], [1.88, 8.613, 20.822], [2.938, 9.127, 18.346], [-0.223, 6.92, 19.964], [1.199, 10.554, 18.979], [6.625, 5.064, 16.906], [5.269, 2.291, 12.722], [2.285, 4.79, 16.228], [7.117, 3.546, 18.84], [4.756, 6.966, 18.584], [5.78, 8.56, 16.592], [5.494, 3.731, 13.919], [9.344, 1.646, 19.757], [4.021, 8.003, 17.081], [8.972, 0.413, 18.494], [-0.233, 8.344, 14.99], [4.618, 3.646, 18.347], [9.919, 5.489, 17.601], [5.589, 10.115, 15.517], [8.758, 5.057, 15.241], [8.348, 6.017, 16.805], [1.389, 7.476, 14.738], [-0.316, 0.614, 16.945], [3.962, 4.895, 13.842], [4.987, 9.694, 13.746], [2.105, 6.77, 18.839], [2.338, 5.818, 14.461], [3.136, 3.404, 17.017], [7.131, 10.517, 18.713], [9.681, 2.72, 14.442]]}, "run_times": ["melt and quench of 2 cells with the learned potential PET-MAD, 64 runs (172 atoms): 2,169 to 5,211 s each on 4 vCPUs (AMD EPYC, Intel Xeon).", "r²SCAN relaxation, 128 runs (172 atoms): 123 to 933 s each on 16 vCPUs (AMD EPYC, Intel Xeon).", "HSE06 single point, 4 runs (172 atoms): 501 to 856 s each on 16 vCPUs (AMD EPYC, Intel Xeon)."]}